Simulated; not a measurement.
{"formula": "ScCr6P4", "space_group": "P-6m2", "property": "electric field gradients and quadrupole couplings", "method": {"name": "r²SCAN", "program": "dft", "known_error": "In our tests on 74 crystals, none a known magnet or with a U, 83 quadrupole couplings lay typically 10% from the measured ones, but small ones can be far off, and in four salts with nearly degenerate d orbitals Fe's Mössbauer splittings were mostly 1.6 to 3 times too large."}, "notes": ["The gradients are for atoms at rest. Vzz is the tensor's principal value of largest size. A coupling is the size of eQVzz/h, for the isotope's tabulated quadrupole moment Q (Stone, IAEA, INDC(NDS)-0833, 2021). A site's number counts its element's sites in the structure's order.", "The remaining notes are on the crystal's structure and ground state.", "r²SCAN puts the magnetic metals Cr, Fe and Co too low in energy beside many of their compounds, so one that has been made can seem unstable, most of all where that element is among its competing phases.", "r²SCAN can give a metal moments that are too large, or that the real one lacks, and can choose the wrong order.", "r²SCAN's large moments on Cr made several metals' volumes over 5% too large in our tests."], "caution": "The crystal's structure or ground state is in some doubt; see the notes after the results.", "structure": {"cell": {"a": 7.053, "c": 3.536}, "sites": [["Sc", "1a", 0, 0, 0], ["Cr", "3j", 0.5388, 0.4612, 0], ["Cr", "3k", 0.2061, 0.7939, 0.5], ["P", "1c", "1/3", "2/3", 0], ["P", "3k", 0.8251, 0.1749, 0.5]], "relaxed_in": "r²SCAN", "starting_structure": "a guess, made by putting other elements into a structure that a learned potential had relaxed, and scaling its cell"}, "values": {"sites": {"Sc": {"Vzz_1e21_V_per_m2": -0.7, "asymmetry": 0.76, "Vzz_axis": "along c", "isotope": "45Sc", "quadrupole_coupling_size_MHz": 3.71, "highest_NQR_line_MHz": 0.746}, "Cr1": {"Vzz_1e21_V_per_m2": -3.08, "asymmetry": 0.11, "isotope": "53Cr", "quadrupole_coupling_size_MHz": 11.2, "highest_NQR_line_MHz": 5.6}, "Cr2": {"Vzz_1e21_V_per_m2": 1.54, "asymmetry": 0.24, "isotope": "53Cr", "quadrupole_coupling_size_MHz": 5.59, "highest_NQR_line_MHz": 2.82}, "P1": {"Vzz_1e21_V_per_m2": -2.93, "asymmetry": 0.32}, "P2": {"Vzz_1e21_V_per_m2": -1.23, "asymmetry": 0.44}}}, "ground_state": {"method": "r²SCAN", "program": "dft", "energy_above_hull_meV_per_atom": 21, "magnetic_order": "antiferromagnetic"}, "notes_on_the_results": {"notes": ["At Cr1, Cr2, P1 and P2, a coarser mesh of k-points may change the gradient by up to a quarter, or by 0.04 × 10²¹ V/m² where it is small.", "The gradients are those of the magnetic state, whose order, uneven filling of the orbitals or slight distortion can give a site a gradient or an asymmetry that the structure's symmetry forbids. Where it makes a site's atoms differ, the largest is given. Vzz runs from −3.08 to −2.59 at Cr1, from −1.34 to +1.54 at Cr2 and from −1.23 to −1.01 at P2. An NQR line leaves out the hyperfine field of that order, which would split it.", "The remaining notes are on the crystal's structure and ground state.", "A non-collinear magnetic order, of which none was calculated, is likely to be lower.", "In its magnetic order, a distortion strains the crystal by up to 0.4% and shifts atoms by up to 0.08 Å, which is averaged out in the structure that is given."]}, "run_times": {"this_property": ["r²SCAN single point with electric field gradients, 2 runs (22 atoms, spin-polarised): 61 s (300 k-points) and 1.7 min (616 k-points) on 16 vCPUs (AMD EPYC)."]}}